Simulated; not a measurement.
{"formula": "Bi7O5F11", "space_group": "C2", "property": "elastic stiffness", "method": {"name": "r²SCAN, from the stresses under strains of about 1% with the atoms relaxed, at 0 K", "program": "dft", "known_error": "In our tests of r²SCAN on semiconductors and insulators without moments, the bulk modulus was typically 6% from the measured one (167 crystals), and the shear modulus 4%, mostly too high (57)."}, "notes": ["The constants are the independent ones, in Voigt's notation, with x along a and y in the plane of a and b.", "The first three moduli are a polycrystal's, as Hill's means of Reuss's and Voigt's bounds, and they give the sound speeds and the Debye temperature. The hydrostatic bulk modulus is a single crystal's, in the limit of zero pressure. The minimum conductivity is Cahill's estimate of what vibrations alone would carry in the same solid fully disordered, at high temperature, and isn't the crystal's.", "An elastically stable crystal can still have unstable vibrations.", "The values leave out spin–orbit coupling.", "The remaining notes are on the crystal's structure and ground state.", "With spin–orbit coupling a gap in r²SCAN is usually too narrow, so it needn't be nearer the real one than the gap without."], "values": {"bulk_modulus_GPa": 65.1, "shear_modulus_GPa": 31.1, "young_modulus_GPa": 80.6, "poisson_ratio": 0.29, "elastically_stable": true, "elastic_constants_GPa": {"C11": 118, "C12": 42.9, "C13": 43.5, "C22": 85.9, "C23": 38.0, "C33": 147, "C44": 24.8, "C55": 37.1, "C66": 24.2, "C15": 6.9, "C25": -0.8, "C35": 0.5, "C46": 0.4}, "density_g_per_cm3": 8.49, "hydrostatic_bulk_modulus_GPa": 63.5, "bulk_modulus_bounds_GPa": [63.5, 66.7], "shear_modulus_bounds_GPa": [29.9, 32.3], "universal_anisotropy_index": 0.45, "bulk_over_shear_modulus": 2.09, "young_moduli_along_x_y_z_GPa": [90.5, 66.3, 124], "linear_compressibilities_along_x_y_z_per_TPa": [4.36, 7.93, 3.45], "longitudinal_sound_speed_km_per_s": 3.54, "transverse_sound_speed_km_per_s": 1.91, "mean_sound_speed_km_per_s": 2.14, "debye_temperature_K": 259, "minimum_lattice_thermal_conductivity_W_per_m_K": 0.68}, "structure": {"cell": {"a": 13.547, "b": 5.536, "c": 9.178, "beta": 95.73}, "sites": [["Bi", "2a", 0, 0, 0], ["Bi", "4c", 0.0693, 0.6078, 0.7119], ["Bi", "4c", 0.1251, 0.0232, 0.4206], ["Bi", "4c", 0.193, 0.5953, 0.1392], ["O", "2b", 0, 0.8096, 0.5], ["O", "4c", 0.0573, 0.8233, 0.2257], ["O", "4c", 0.107, 0.7295, 0.9499], ["F", "2b", 0, 0.3037, 0.5], ["F", "4c", 0.0578, 0.3321, 0.2169], ["F", "4c", 0.1418, 0.972, 0.6918], ["F", "4c", 0.179, 0.2434, 0.981], ["F", "4c", 0.1894, 0.6587, 0.4643], ["F", "4c", 0.2439, 0.9671, 0.2419]], "relaxed_in": "r²SCAN", "starting_structure": "a measured one from the Crystallography Open Database"}, "ground_state": {"method": "r²SCAN", "program": "dft", "energy_above_hull_meV_per_atom": 0, "magnetic_order": "none"}, "notes_on_the_results": {"notes": ["The remaining notes are on the crystal's structure and ground state.", "Without spin–orbit coupling, a wide gap in r²SCAN of an oxide of Bi is typically within about 10% of the measured edge of absorption."]}, "run_times": {"this_property": ["r²SCAN relaxation in a fixed cell for the elastic constants, 9 runs (23 atoms, 72 k-points): from 15 s (1 step) to 68 s (7 steps) on 16 vCPUs (AMD EPYC), summing to 6.8 min."]}}